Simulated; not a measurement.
{"formula": "Ba2EuSbO6", "space_group": "Fm-3m", "property": "dielectric response", "method": {"name": "r²SCAN finite displacements for the vibrations and the Born charges, by forces and Berry phases, and HSE06 perturbation theory for the electronic permittivity, at 0 K, in its magnetic order and averaged over that order's domains", "program": "dft", "known_error": "In our tests of this method on magnetic insulators in which HSE06 gave a value, most of them with a U, the electronic permittivity was typically 5% from the measured one (12 crystals, whose mean errors reached 10%), and the static one typically 7% (15, many measured at room temperature, whose mean errors reached 21%)."}, "notes": ["Perturbation theory here doesn't take r²SCAN with spin, so the electronic permittivity is HSE06's, on the same structure. In our tests HSE06's electronic permittivity was 5% below the measured one in MnO, but 20 and 51% above it in two compounds of Eu.", "The indices and the reflectance, at normal incidence, hold well below the gap and above the vibrations, and the polarisability is by Clausius and Mossotti's relation.", "Tensors have x along a and y in the plane of a and b, and a Born tensor is that of the atom at its site's listed position, with a row for each direction of the field.", "The listed frequencies are harmonic, at Γ and transverse, with each degenerate set given once, and a negative one is imaginary. Stability away from Γ wasn't calculated.", "The values leave out spin–orbit coupling.", "The remaining notes are on the crystal's structure and ground state.", "r²SCAN puts Eu's filled 4f levels too high, which narrows the gap of a compound of divalent Eu or closes it, and its volume can be 5% too small. It also binds trivalent Eu too weakly, by about 0.6 eV for each Eu atom beyond its usual error, in our test against measurement.", "Beside the open 4f shell of trivalent Ce, Eu or Yb, the gap in r²SCAN usually opens at the 4f levels, and was 4 to 8 times too narrow in our tests on five oxides.", "r²SCAN can choose the wrong magnetic order, or give one to a crystal that really has none."], "caution": "Some of these results are doubtful; see the notes after them.", "structure": {"cell": {"a": 8.514}, "sites": [["Ba", "8c", 0.25, 0.25, 0.25], ["Eu", "4a", 0, 0, 0], ["Sb", "4b", 0.5, 0.5, 0.5], ["O", "24e", 0.2663, 0, 0]], "relaxed_in": "r²SCAN", "starting_structure": "a measured one from the Crystallography Open Database"}, "values": {"static_permittivity": null, "electronic_permittivity": 3.88, "ionic_permittivity": null, "refractive_index": 1.97, "principal_refractive_indices": [1.97, 1.97, 1.97], "birefringence": 0.0, "reflectance_below_the_gap": 0.107, "electronic_polarisability_Å3_per_formula_unit": 18.0, "static_permittivity_tensor": null, "electronic_permittivity_tensor": [[3.88, 0, 0], [0, 3.88, 0], [0, 0, 3.88]], "born_charges_e": [{"site": "Ba", "mean": 2.72}, {"site": "Eu", "mean": 4.19}, {"site": "Sb", "mean": 5.23}, {"site": "O", "mean": -2.48, "tensor": [[-3.52, 0, 0], [0, -1.95, 0], [0, 0, -1.95]]}], "infrared_active_frequencies_cm-1": [96, 187, 316, 607], "permittivity_that_each_adds": null, "other_optical_frequencies_cm-1": [-70, 93, 221, 361, 515, 747], "highest_polar_longitudinal_frequency_cm-1": 716}, "ground_state": {"method": "r²SCAN", "program": "dft", "energy_above_hull_meV_per_atom": 0, "magnetic_order": "ferromagnetic", "kind_of_order_is_decided_in_this_method": false}, "notes_on_the_results": {"notes": ["The static permittivity is too unsure to count as a result. A vibration at Γ is imaginary, at 70i cm⁻¹, so in r²SCAN the crystal would distort, unless zero-point motion or heat holds it. The ions' response holds only at a minimum. Moving the atoms along the vibration at 70i cm⁻¹ would lower the space group to I4/m, R-3 or C2/m, or further, depending on how its components are combined. As calculated, the static permittivity would be 25.5.", "The lowest optical vibration's kinetic energy is 100% O, and the highest one's 100% O.", "Where the gap without exact exchange is narrow or closed, as it is here, HSE06's electronic permittivity can be far off.", "Whether it has a gap depends on its magnetic state, since it is a metal in at least one other that was tried.", "The structure's symmetry forbids piezoelectricity.", "For comparison, the crystal was relaxed again and calculated wholly in PBEsol, with a U of 8.8 eV on Eu. Its volume there is 1.0% smaller. Its gap on the k-mesh is then 3.07 eV. That gives a mean electronic permittivity of 4.42 and no firm static one, with the lowest vibration at 98i cm⁻¹. That relaxation, and any run in PBEsol with phonons or Berry phases, count in this record's times, but not in its values.", "The remaining notes are on the crystal's structure and ground state.", "Its Eu has a moment of about 6 μB, which marks it as trivalent, or nearly so. The real trivalent ion has no moment in its ground state, since its orbital moment, which is left out here, cancels its spin. r²SCAN also puts its one empty majority-spin 4f level at or just above the Fermi level, which closes any real gap or makes it far too narrow.", "The magnetic order is undecided, since the lowest states are too close to rank with confidence.", "The gap depends on the order: in r²SCAN and on the same k-points, another state, with opposed spins and no net moment, has a gap that is 0.15 eV wider.", "A distortion to a lower symmetry strains the crystal by up to 0.3%, which is averaged out in the structure that is given."]}, "run_times": {"this_property": ["r²SCAN finite-difference Γ-point phonons with their ground state (10 atoms, 6×6×6 k-mesh, spin-polarised): 2.0 min on 16 vCPUs (AMD EPYC).", "r²SCAN single point with Berry-phase polarisation (10 atoms, 6×6×6 k-mesh, spin-polarised): 31 s on 4 vCPUs (AMD EPYC).", "r²SCAN single point with Berry-phase polarisation, 8 runs (10 atoms, 6×6×6 k-mesh, spin-polarised): 34 s to 2.0 min each on 16 vCPUs (AMD EPYC), summing to 8.5 min.", "r²SCAN single point with Berry-phase polarisation, with its SCF unconverged (10 atoms, 6×6×6 k-mesh, spin-polarised): 71 s on 16 vCPUs (AMD EPYC).", "HSE06 single point (10 atoms, 4×4×4 k-mesh, spin-polarised): 19 s on 16 vCPUs (AMD EPYC).", "HSE06 DFPT permittivity and Born charges with their ground state (10 atoms, 4×4×4 k-mesh, spin-polarised): 2.3 min on 32 vCPUs (AMD EPYC).", "PBEsol+U single point, 4 runs (10 atoms, spin-polarised): from 4 s (50 k-points, light settings) to 7 s (4×4×4 k-mesh) on 4 vCPUs (AMD EPYC), summing to 20 s.", "PBEsol+U search for the lowest filling of the orbitals, 2 runs (10 atoms, 16 k-points, spin-polarised, light settings): 2 to 10 s each on 4 vCPUs (AMD EPYC).", "PBEsol+U relaxation (10 atoms, 4×4×4 k-mesh, spin-polarised, 6 steps): 11 s on 4 vCPUs (AMD EPYC).", "PBEsol+U relaxation (10 atoms, 7×7×7 k-mesh, spin-polarised, 2 steps): 7 s on 16 vCPUs (AMD EPYC).", "PBEsol+U single point with band energies, 2 runs (10 atoms, 7×7×7 k-mesh, spin-polarised): 10 s (bands at 20 k-points) and 13 s (bands at 61 k-points) on 4 vCPUs (AMD EPYC).", "PBEsol+U DFPT Γ-point phonons, permittivity and Born charges with their ground state (10 atoms, 4×4×4 k-mesh, 4×4×4 k-mesh for the field's response in a reduced basis, 8×8×8 k-mesh for the sum of the electric susceptibility, spin-polarised): 1.7 min on 16 vCPUs (AMD EPYC).", "Together these used 5.0 vCPU-hours."]}}